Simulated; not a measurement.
{"formula": "Ti2Pd9Sn", "space_group": "P4/mmm", "property": "orbital make-up of the electronic states", "method": {"name": "r²SCAN, with Löwdin's projections of the states", "program": "our DFT code", "known_error": "In our tests on 61 crystals, our DFT code and VASP agreed within 0.05 eV on a centre and 1 point on a share nine times in ten, but another choice of orbitals often changes a share by 10 to 60% of itself, and typically moves a centre by 0.1 eV, or by 0.3 for an early metal's d and 0.7 for a metal's p."}, "notes": ["Our DFT code projects the states on free atoms' orbitals, made orthogonal by Löwdin's method, and our own script averages over energy, so counts and shares are approximate.", "A shell's centre is the mean energy of the middle 80% of its filled states, over all its element's atoms, and its marks are the means around their 10% and 90% points. Its count includes its share of the bonds, so a formally empty shell has one too.", "Energies are from the Fermi level, and states are counted down to −12 eV, or −17 for Ti 3d, Sn 5s and Sn 5p. A shell may have gaps between its marks, so its centre is a mean and needn't be a level. Weight in a distant band can pull a mark far out, and the centre too.", "Densities of states are of both spins, and are converged to about 5%, except beside narrow peaks and in dips. Those at the Fermi level are averaged over about 0.1 eV, so beside a steep edge they take in its tail.", "The rest of the states lies in shells that aren't named, such as most elements' outer s, or in no orbital, as between the atoms. Most metals' empty p shells aren't projected on, so their neighbours' counts and shares take in part of that weight.", "These states are calculated without spin–orbit coupling, which would split Sn 5p."], "values": {"filled_shells": {"Ti 3d": {"electrons_per_atom": 2.6, "centre_eV": -2.82, "lower_mark_eV": -5.2, "upper_mark_eV": -0.7}, "Pd 4d": {"electrons_per_atom": 9.3, "centre_eV": -3.36, "lower_mark_eV": -5.2, "upper_mark_eV": -1.4}, "Sn 5s": {"electrons_per_atom": 1.4, "centre_eV": -7.9, "lower_mark_eV": -10.0, "upper_mark_eV": -1.5}, "Sn 5p": {"electrons_per_atom": 2.5, "centre_eV": -4.49, "lower_mark_eV": -6.3, "upper_mark_eV": -1.1}}, "states_at_the_fermi_level_per_eV_per_atom": 0.14, "mean_states_per_eV_per_atom_in_ranges_from_the_fermi_level": {"−1.5 to 0 eV": 0.66, "−0.3 to 0 eV": 0.15, "0 to 0.3 eV": 0.23, "0 to 1.5 eV": 1.0}, "shares_at_the_fermi_level_percent": {"Pd 4d": 32, "Ti 3d": 25, "Sn 5p": 21, "Sn 5s": 1, "the rest": 21}, "states_at_the_fermi_level_per_eV_per_atom_of_its_element": {"Ti 3d": 0.21, "Pd 4d": 0.058, "Sn 5s": 0.02, "Sn 5p": 0.34}}, "structure": {"cell": {"a": 3.928, "c": 11.798}, "sites": [["Ti", "2g", 0, 0, 0.3357], ["Pd", "1c", 0.5, 0.5, 0], ["Pd", "2e", 0, 0.5, 0.5], ["Pd", "2h", 0.5, 0.5, 0.3372], ["Pd", "4i", 0, 0.5, 0.1761], ["Sn", "1a", 0, 0, 0]], "relaxed_in": "r²SCAN", "starting_structure": "a calculated one from the Alexandria database"}, "ground_state": {"method": "r²SCAN", "program": "our DFT code", "energy_above_hull_meV_per_atom": 0, "magnetic_order": "none"}, "notes_on_the_results": {"notes": ["Within 1.5 eV of the Fermi level the density of states, per eV and atom and averaged over about 0.1 eV, is highest (1.94) at +0.90 eV. It stays above half of that from +0.58 to +1.23 eV. Within 1.5 eV of the Fermi level it is lowest (0.14) at the Fermi level."]}, "run_times": {"this_property": ["Our DFT code, r²SCAN single point with density of states (12 atoms, 243 k-points, 1,734-point k-mesh for the density of states): 18 s on 16 vCPUs (AMD EPYC)."]}}